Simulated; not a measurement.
{"formula": "SrBi2B4O10", "space_group": "P-1", "property": "Seebeck coefficient against doping and temperature", "of": {"carriers": "electrons"}, "method": {"name": "Boltzmann equation at a constant relaxation time, on r²SCAN's bands with spin–orbit coupling", "program": "The DFT code and BoltzTraP2 26.3.1", "known_error": "In our only tests with gaps over 1 eV in r²SCAN, on three oxides and TiCoSb, whose gaps reach 2.2 eV, it fell short of all 14 measured coefficients, typically by a third. Our checks add no k-points between the lines that a note describes, so a value can occasionally be off by several times what they show, above all where many bands cross near an edge, as in a supercell."}, "notes": ["Each mass is that of one parabolic band with as many electrons and the same conductivity or Seebeck coefficient.", "The values without an axis are for grains of all orientations side by side. In so low a symmetry the axes are the conductivity's principal ones, which are found anew at each doping and temperature.", "While one sign of carrier conducts, the coefficient depends on how the relaxation time changes with energy, and not on its length. The second set of values has scattering in proportion to the density of states, which in doped crystals missed measurements by more, nearly always falling short, and sometimes had the wrong sign.", "The highest power factor is sought among the dopings of 10¹⁷ to 10²¹ per cm³ that give the coefficient the carriers' own sign, and leave the Fermi level within 0.5 eV of the gap.", "Doping only moves the Fermi level in the static crystal's bands, which is crude at 10²¹ per cm³. Phonon drag and polarons are left out, and whether the crystal can be so doped or so heated isn't calculated.", "The remaining notes are on the crystal's structure and ground state.", "With spin–orbit coupling a gap in r²SCAN is usually too narrow, so it needn't be nearer the real one than the gap without."], "caution": "Some of these results are doubtful; see the notes after them.", "structure": {"cell": {"a": 6.814, "b": 6.896, "c": 9.823, "alpha": 96.16, "beta": 109.12, "gamma": 101.61}, "sites": [["Sr", "2i", 0.0344, 0.3488, 0.166], ["Bi", "2i", 0.2653, 0.8613, 0.3361], ["Bi", "2i", 0.3017, 0.4775, 0.5978], ["B", "2i", 0.1542, 0.8921, 0.6326], ["B", "2i", 0.2005, 0.1998, 0.8248], ["B", "2i", 0.3975, 0.7042, 0.073], ["B", "2i", 0.4136, 0.2498, 0.0956], ["O", "2i", 0.0595, 0.317, 0.7493], ["O", "2i", 0.0824, 0.6842, 0.6056], ["O", "2i", 0.1149, 0.985, 0.7516], ["O", "2i", 0.211, 0.6681, 0.0947], ["O", "2i", 0.2202, 0.2085, 0.982], ["O", "2i", 0.2513, 0.9941, 0.5517], ["O", "2i", 0.3553, 0.6073, 0.4142], ["O", "2i", 0.3964, 0.7269, 0.933], ["O", "2i", 0.4125, 0.2799, 0.8176], ["O", "2i", 0.4226, 0.2774, 0.2363]], "relaxed_in": "r²SCAN", "starting_structure": "a calculated one from the Materials Project"}, "values": {"net_doping_per_cm3": [1e+18, 1e+19, 1e+20, 1e+21], "seebeck_coefficient_microvolt_per_K": {"300 K": [-688, -489, -291, -92], "600 K": [-726, -528, -329, -123], "900 K": [-750, -552, -353, -150]}, "seebeck_coefficient_with_scattering_by_density_of_states_microvolt_per_K": {"300 K": [-656, -457, -260, -74], "600 K": [-732, -533, -336, -146], "900 K": [-771, -572, -374, -180]}, "seebeck_coefficient_by_axis_microvolt_per_K": {"best conducting": {"300 K": [-689, -490, -292, -91], "600 K": [-724, -525, -326, -118], "900 K": [-745, -546, -347, -143]}, "second": {"300 K": [-659, -460, -265, -116], "600 K": [-753, -555, -356, -152], "900 K": [-780, -581, -383, -181]}, "third": {"300 K": [-717, -518, -316, -59], "600 K": [-702, -504, -304, -97], "900 K": [-726, -527, -328, -123]}}, "conductivity_over_relaxation_time_1e18_per_ohm_m_s": {"300 K": [0.0038, 0.038, 0.36, 2.7], "600 K": [0.0021, 0.021, 0.21, 1.6], "900 K": [0.0015, 0.015, 0.15, 1.2]}, "conductivity_over_relaxation_time_by_axis_1e18_per_ohm_m_s": {"best conducting": {"300 K": [0.0076, 0.076, 0.74, 5.5], "600 K": [0.0042, 0.042, 0.41, 3.3], "900 K": [0.0029, 0.029, 0.29, 2.4]}, "second": {"300 K": [0.002, 0.019, 0.18, 1.5], "600 K": [0.0012, 0.012, 0.12, 1.0], "900 K": [0.00097, 0.0097, 0.096, 0.87]}, "third": {"300 K": [0.0017, 0.017, 0.17, 1.0], "600 K": [0.00087, 0.0087, 0.084, 0.6], "900 K": [0.00055, 0.0055, 0.053, 0.41]}}, "fermi_level_above_the_conduction_band_bottom_eV": {"300 K": [-0.16, -0.1, -0.04, 0.03], "600 K": [-0.37, -0.25, -0.13, 0.0], "900 K": [-0.59, -0.41, -0.23, -0.03]}, "conductivity_mass_in_electron_masses": {"300 K": [7.5, 7.5, 7.7, 10], "600 K": [13, 13, 14, 17], "900 K": [19, 19, 19, 23]}, "seebeck_mass_in_electron_masses": {"300 K": [4.5, 4.5, 4.4, 3.2], "600 K": [3.0, 3.0, 3.0, 2.3], "900 K": [2.4, 2.4, 2.4, 2.0]}, "highest_power_factor_over_relaxation_time_1e10_W_per_m_K2_s": {"300 K": 3.9, "600 K": 3.3, "900 K": 3.0}, "doping_at_that_power_factor_per_cm3": {"300 K": 3e+20, "600 K": 4e+20, "900 K": 6e+20}, "seebeck_coefficient_at_that_power_factor_microvolt_per_K": {"300 K": -195, "600 K": -200, "900 K": -202}, "gap_of_these_bands_eV": 3.59}, "ground_state": {"method": "r²SCAN", "program": "dft", "energy_above_hull_meV_per_atom": 0, "magnetic_order": "none"}, "notes_on_the_results": {"notes": ["The electrons are so heavy that they may hop rather than move in bands, which the calculation assumes.", "The bands have a gap of 3.59 eV, against a gap of 4.19 eV without spin–orbit coupling.", "Within 0.3 eV of their bottom, the conduction bands have minima at the zone-boundary point k = (0.5, 0, 0) (one valley) and at the zone-boundary point k = (0, 0.5, 0) (one valley, 0.20 eV higher). Here k is in the reciprocal axes of the conventional cell. Valleys with a barrier of under 15 meV between them count as one. Where two bands cross, the interpolation can make the crossing look like a valley.", "The sums count the calculated bands' states within 1.2 eV of the band edges, with BoltzTraP2's limit on the Fermi function's argument (fd._FD_XMAX) set to 60. For the second set, our script finds the mean squared velocity at each energy in bins of 0.005 meV, on up to eight randomly shifted k-meshes.", "BoltzTraP2 interpolated the bands from 635 k-points that symmetry leaves distinct, and misses further points near the edges by about 1 meV. The crystal's lattice planes lie up to 9.1 Å apart, so each k-point near a band edge was put on a line of 16 across the zone, at right angles to those planes. As a check, the sums were repeated with lines of half as many, and with a Fourier series that is smoother from one line to the next, each time with other random shifts. That changes the given tables of Seebeck coefficients and conductivities by 1% or less, with a coefficient's size taken as at least 86 μV/K and at most 500.", "The remaining notes are on the crystal's structure and ground state.", "Without spin–orbit coupling, a wide gap in r²SCAN of an oxide of Bi is typically within about 10% of the measured edge of absorption."]}, "run_times": {"this_property": ["r²SCAN+SOC single point with band energies, 2 runs (34 atoms, 24 k-points): 57 s (bands at 61 k-points) and 95 s (bands at 123 k-points) on 16 vCPUs (AMD EPYC).", "r²SCAN+SOC single point with band energies, 3 runs (34 atoms, 24 k-points): from 3.0 min to 5.3 min (both of those: bands at 164 k-points) on 16 vCPUs (Intel Xeon), summing to 11 min.", "BoltzTraP2, band interpolation and Boltzmann transport, 3 runs (34 atoms, 14 bands): from 17 s (319 irreducible k-points) to 25 s (635 irreducible k-points) on 4 vCPUs (AMD EPYC), summing to 66 s.", "BoltzTraP2, band interpolation and search for valleys (34 atoms, 14 bands, 148 irreducible k-points): 3 s on 4 vCPUs (AMD EPYC).", "Together these used 3.8 vCPU-hours."]}}